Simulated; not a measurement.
{"formula": "TeSe2", "space_group": "C2", "property": "infrared spectrum", "method": {"name": "r²SCAN+rVV10, from the harmonic vibrations at Γ and the Born charges, with the response to a field in r²SCAN", "program": "dft", "known_error": "In our tests of r²SCAN on 200 measured infrared and Raman lines of 41 crystals, half of the frequencies were within 1.6% and nine in ten within 7%, soft ones worst, but no intensity was compared with a measurement."}, "notes": ["By symmetry, the optical modes are 3A + 3B, seen in both Raman and infrared spectra.", "Only a few kinds of bond are examined in naming a mode's motion, so it may also stretch others.", "The lines are at their harmonic, transverse frequencies. Stability away from Γ wasn't calculated. Intensities are areas, averaged over directions and for a mole of the formula as it's written. A relative one has the largest as 100. Brackets give the direction of the field that is absorbed. Only the main shares of the kinetic energy are given.", "The values leave out spin–orbit coupling.", "The remaining notes are on the crystal's structure and ground state.", "Without spin–orbit coupling, a narrow gap in r²SCAN+rVV10 of a compound of Sb, Te, Hg or Tl can be too wide as well as too narrow."], "values": {"infrared_active_lines": 6, "strongest_line_cm-1": 112, "its_intensity_km_per_mol": 136, "total_intensity_km_per_mol": 277, "highest_polar_longitudinal_frequency_cm-1": 195, "lines": [{"frequency_cm-1": 104, "symmetry": "B (⊥ b)", "relative_intensity": 50, "raman_active": true, "kinetic_energy": "Se 55%, Te 45%"}, {"frequency_cm-1": 112, "symmetry": "A (∥ b)", "relative_intensity": 100, "raman_active": true, "kinetic_energy": "Se 58%, Te 42%"}, {"frequency_cm-1": 131, "symmetry": "B (⊥ b)", "relative_intensity": 32, "raman_active": true, "kinetic_energy": "Se 80%, Te 20%"}, {"frequency_cm-1": 184, "symmetry": "A (∥ b)", "relative_intensity": 3, "raman_active": true, "kinetic_energy": "Se 86%"}, {"frequency_cm-1": 186, "symmetry": "B (⊥ b)", "relative_intensity": 19, "raman_active": true, "kinetic_energy": "Se 54%, Te 46%"}, {"frequency_cm-1": 195, "symmetry": "A (∥ b)", "relative_intensity": 0, "raman_active": true, "kinetic_energy": "Se 100%", "motion": "stretches Se–Se"}]}, "structure": {"cell": {"a": 7.601, "b": 4.257, "c": 5.345, "beta": 91.11}, "sites": [["Te", "2a", 0, 0, 0], ["Se", "4c", 0.1157, 0.6172, 0.6599]], "relaxed_in": "r²SCAN+rVV10", "starting_structure": "a calculated one from the Alexandria database"}, "ground_state": {"method": "r²SCAN+rVV10", "program": "dft", "energy_above_hull_meV_per_atom": 0, "magnetic_order": "none"}, "notes_on_the_results": {"notes": ["The Born charges, as means over directions and each element's atoms, are 1.10 for Te and −0.55 for Se. A line's dipole needn't follow from the mean Born charges, since their principal values run from −1.81 to 3.01 for Te and from −2.12 to 0.99 for Se.", "The remaining notes are on the crystal's structure and ground state.", "The crystal's relaxation began in space group P1 with 6 atoms in the primitive cell, and ended within 0.03 Å of the higher symmetry of space group C2."]}, "run_times": {"this_property": ["r²SCAN+rVV10 finite-difference Γ-point phonons with their ground state (3 atoms, 240 k-points): 11 s on 16 vCPUs (AMD EPYC).", "r²SCAN DFPT permittivity and Born charges with their ground state (3 atoms, 240 k-points, further k-points of its own for the field's response): 25 s on 16 vCPUs (AMD EPYC).", "Together these used 9.6 vCPU-minutes."]}}